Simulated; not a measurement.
{"formula": "Mg6Ga5Ge", "space_group": "Cmmm", "property": "relaxed structure and formation energy", "method": {"name": "r²SCAN", "program": "dft", "known_error": "On alloys and other crystals with few anions or none in our tests, it missed measured formation enthalpies by 0.05 eV per atom and volumes by 1.5% on average. Its competing phases and elements may have used any of our builds. Put on one zero, their energies agreed within 0.13 meV per atom in nine of ten, but about one magnetic run in fifty ended in another state."}, "notes": ["A learned potential took the relaxation's first steps, and DFT finished it. No distortion of lower symmetry was looked for, except any that an order of spins or orbitals brings, so the crystal may be unstable against one.", "The hull is built from a list of measured and predicted phases of these elements, in the same method. Most of those were relaxed by a learned potential and then loosely by DFT, which in a few left the potential's cell as it was.", "The states at the Fermi level are averaged over about 0.1 eV.", "A label such as Mg1 counts that element's sites, in the structure's order.", "The formation energy is relative to hcp Mg, α-Ga and diamond Ge.", "Our list of phases has no other structure of this formula, so none was compared."], "structure": {"cell": {"a": 4.291, "b": 12.896, "c": 8.02}, "sites": [["Mg", "4k", 0, 0, 0.2567], ["Mg", "8n", 0, 0.3338, 0.2473], ["Ga", "2b", 0.5, 0, 0], ["Ga", "4i", 0, 0.1632, 0], ["Ga", "4j", 0, 0.1725, 0.5], ["Ge", "2c", 0.5, 0, 0.5]], "relaxed_in": "r²SCAN", "before_relaxation": {"source": "a calculated one from the Alexandria database", "space_group": "Cmmm", "cell": {"a": 4.384, "b": 12.869, "c": 8.142}, "sites": [["Mg", "4k", 0, 0, 0.2526], ["Mg", "8n", 0, 0.3336, 0.2453], ["Ga", "2b", 0.5, 0, 0], ["Ga", "4i", 0, 0.1643, 0], ["Ga", "4j", 0, 0.1714, 0.5], ["Ge", "2c", 0.5, 0, 0.5]]}}, "values": {"formation_energy_eV_per_atom": -0.114, "energy_above_hull_meV_per_atom": 97, "cohesive_energy_eV_per_atom": 2.48, "band_gap_eV": 0.0, "states_at_fermi_level_per_eV_per_atom": 0.34, "unenhanced_sommerfeld_coefficient_mJ_per_K2_per_mol_of_atoms": 0.79, "density_g_per_cm3": 4.24, "volume_Å3_per_atom": 18.49, "magnetic_order": "none", "dimensions_of_bonding": 3, "is_polar": false, "nearest_neighbours_Å": {"Mg–Ga": 2.9, "Mg–Ge": 2.9}, "neighbours": {"Mg1": "2 Ge at 2.90 Å, 6 Ga (2 at 2.94, 2 at 2.96 and 2 at 2.97 Å) and 4 Mg at 3.03 Å", "Mg2": "7 Ga at 2.90 to 2.96 Å, 1 Ge at 2.95 Å and 4 Mg (2 at 3.03 and 2 at 3.04 Å) [cuboctahedron]", "Ga1": "8 Mg (4 at 2.92 and 4 at 2.97 Å) and 4 Ga at 3.01 Å [cuboctahedron]", "Ga2": "8 Mg (4 at 2.92, 2 at 2.94 and 2 at 2.96 Å) and 4 Ga (2 at 3.01 and 2 at 3.10 Å) [cuboctahedron]", "Ga3": "8 Mg (2 at 2.90, 4 at 2.95 and 2 at 2.96 Å), 2 Ga at 2.93 Å and 2 Ge at 3.09 Å [cuboctahedron]", "Ge": "8 Mg (4 at 2.90 and 4 at 2.95 Å) and 4 Ga at 3.09 Å [cuboctahedron]"}, "lowest_mixture_of_other_formulas": [{"formula": "MgGa", "space_group": "Cmcm", "share_of_atoms": 0.5, "formation_energy_eV_per_atom": -0.173, "structure_is_by_analogy": true}, {"formula": "MgGa2", "space_group": "P6_3/mmc", "share_of_atoms": 0.25, "formation_energy_eV_per_atom": -0.149, "structure_is_from": "the Materials Project"}, {"formula": "Mg2Ge", "space_group": "Fm-3m", "share_of_atoms": 0.25, "formation_energy_eV_per_atom": -0.351, "structure_is_from": "the Materials Project"}], "energy_above_that_mixture_meV_per_atom": 97}, "notes_on_the_results": {"notes": ["No moments survive from a start with parallel spins."]}, "run_times": {"relaxation_and_ground_state": ["The learned potential PET-MAD, first guess at the structure, which DFT may not use (12 atoms): 12 s on 4 vCPUs (AMD EPYC).", "r²SCAN single point, 4 runs (12 atoms): from 9 s (144 k-points, light settings) to 20 s (384 k-points) on 4 vCPUs (AMD EPYC), summing to 65 s.", "r²SCAN relaxation, 2 runs (12 atoms, 5 steps): 10 s (162 k-points) and 17 s (384 k-points) on 16 vCPUs (AMD EPYC).", "r²SCAN single point with band energies (12 atoms, 216 k-points, bands at 190 k-points): 11 s on 16 vCPUs (AMD EPYC).", "Together these used 15 vCPU-minutes."]}}